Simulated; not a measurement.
{"formula": "MgAg4As2", "space_group": "R-3m", "property": "relaxed structure and formation energy", "method": {"name": "r²SCAN", "program": "dft", "known_error": "On compounds other than oxides and halides in our tests, it missed measured formation enthalpies by 0.06 eV per atom and volumes by 1.6% on average. Its competing phases and elements may have used any of our builds. Put on one zero, their energies agreed within 0.13 meV per atom in nine of ten, but about one magnetic run in fifty ended in another state."}, "notes": ["The hull is built from a list of measured and predicted phases of these elements, in the same method. Most of those were relaxed by a learned potential and then loosely by DFT, which in a few left the potential's cell as it was.", "In our tests the cohesive energies of 22 transition metals missed by 0.4 eV per atom on average, and a compound carries its elements' errors in proportion.", "A label such as Ag1 counts that element's sites, in the structure's order.", "The formation energy is relative to hcp Mg, fcc Ag and black As (not its usual form).", "Our list of phases has no other structure of this formula, so none was compared."], "caution": "Some of these results are doubtful; see the notes after them.", "structure": {"cell": {"a": 4.581, "c": 21.345}, "sites": [["Mg", "3a", 0, 0, 0], ["Ag", "6c", 0, 0, 0.1433], ["Ag", "6c", 0, 0, 0.4252], ["As", "6c", 0, 0, 0.2702]], "relaxed_in": "r²SCAN", "before_relaxation": {"source": "a guess, made by putting other elements into a known structure and scaling its cell", "space_group": "R-3m", "cell": {"a": 4.24, "c": 24.509}, "sites": [["Mg", "3a", 0, 0, 0], ["Ag", "6c", 0, 0, 0.1438], ["Ag", "6c", 0, 0, 0.4423], ["As", "6c", 0, 0, 0.2436]]}}, "values": {"formation_energy_eV_per_atom": -0.064, "energy_above_hull_meV_per_atom": 137, "cohesive_energy_eV_per_atom": 2.77, "band_gap_eV": 0.0, "states_at_fermi_level_per_eV_per_atom": 0.09, "unenhanced_sommerfeld_coefficient_mJ_per_K2_per_mol_of_atoms": 0.22, "density_g_per_cm3": 7.78, "volume_Å3_per_atom": 18.47, "magnetic_order": "none", "dimensions_of_bonding": 3, "is_polar": false, "nearest_neighbours_Å": {"Ag–As": 2.71, "Mg–As": 2.97}, "neighbours": {"Mg": "6 As at 2.97 Å and 8 Ag (2 at 3.06 and 6 at 3.29 Å) [MgAs₆ octahedron, angles 79 to 101°]", "Ag1": "4 As (1 at 2.71 and 3 at 3.15 Å), 6 Ag (3 at 2.83 and 3 at 2.86 Å) and 1 Mg at 3.06 Å [AgAs₄ tetrahedron, uneven bonds, angles 93 to 123°]", "Ag2": "4 As (3 at 2.71 and 1 at 3.31 Å), 4 Ag (3 at 2.86 and 1 at 3.19 Å) and 3 Mg at 3.29 Å", "As": "8 Ag (4 at 2.71, 3 at 3.15 and 1 at 3.31 Å) and 3 Mg at 2.97 Å"}, "lowest_mixture_of_other_formulas": [{"formula": "Ag", "share_of_atoms": 0.571}, {"formula": "MgAs4", "space_group": "P4_12_12", "share_of_atoms": 0.286, "formation_energy_eV_per_atom": -0.305, "structure_is_from": "the Materials Project"}, {"formula": "Mg3As2", "space_group": "Ia-3", "share_of_atoms": 0.143, "formation_energy_eV_per_atom": -0.794, "structure_is_from": "the Materials Project"}], "energy_above_that_mixture_meV_per_atom": 137}, "notes_on_the_results": {"notes": ["DFT reaches this structure both by itself and after a learned potential has taken the relaxation's first steps. No distortion of lower symmetry was looked for, except any that an order of spins or orbitals brings, so the crystal may be unstable against one.", "The states at the Fermi level are averaged over about 0.1 eV. Its bands overlap so little that this average may be what gives it most of them, so they and the Sommerfeld coefficient are only rough.", "The crystal's relaxation moved far from the starting structure.", "Through its 6 As, Mg shares faces with 8 Ag, edges with 6 Mg, and corners with 24 Ag. Through its 4 As, Ag1 shares a face with 1 Mg, edges with 6 Ag, and corners with 9 Mg and 16 Ag (Ag–As–Ag 77 to 180°). Through its 4 As, Ag2 shares faces with 3 Mg, edges with 6 Ag, and corners with 3 Mg and 16 Ag (Ag–As–Ag 77 to 180°).", "No lower state came from starting with parallel spins.", "It has no gap, as the valence and conduction bands overlap, by at least 0.13 eV.", "Its bands, in r²SCAN, touch or overlap only slightly, and that functional can close a real gap."]}, "run_times": {"relaxation_and_ground_state": ["The learned potential PET-MAD, first guess at the structure, which DFT may not use (7 atoms): 10 s on 4 vCPUs (Intel Xeon).", "r²SCAN single point, 6 runs (7 atoms): from 6 s (81 k-points, spin-polarised) to 13 s (864 k-points) on 4 vCPUs (AMD EPYC), summing to 53 s.", "r²SCAN relaxation, 3 runs (7 atoms): from 7 s (108 k-points, 3 steps) to 18 s (196 k-points, 7 steps) on 4 vCPUs (AMD EPYC), summing to 43 s.", "r²SCAN single point with band energies, 2 runs (7 atoms, 392 k-points): 10 s (bands at 25 k-points) and 19 s (bands at 168 k-points) on 4 vCPUs (AMD EPYC).", "r²SCAN single point with band energies (7 atoms, 392 k-points, bands at 663 k-points): 13 s on 16 vCPUs (AMD EPYC).", "Together these used 12 vCPU-minutes."]}}